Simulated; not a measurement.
{"step": "HCO* → CH* + O*", "face": "Ni(111)", "about": "Part of a network of reactions for the thermal atomic layer deposition of Ni on itself. The slab was cut from the crystal at rev-vdW-DF2's lattice (a = 3.497 Å), and is 6.1 Å thick, with its lowest 50% of atoms held. It's a magnet in rev-vdW-DF2, with up to 0.7 μB on an atom, and the learned potentials that proposed its structures take no spin. In rev-vdW-DF2's tests of this slab with Cl, CO and an adatom, a finer k-mesh than the energies' moved an energy of adsorption by up to 0.01 eV (0.8%), a wider cell (where the site was the same) by 0.007 eV (0.4%), and more held layers by 0.01 eV (0.6%), where the percentages are of those energies' mean size. r²SCAN+rVV10 makes the clean slab a stronger magnet than rev-vdW-DF2 does (0.81 μB an atom against 0.65), and can stand apart on it: counted from CH₄ and H₂, it puts a C atom 0.48 eV higher, against at most 0.13 on the pure metals without spin.", "method": "Plane-wave PAW DFT in our DFT code. rev-vdW-DF2 made the structures and vibrations, from starts that learned potentials proposed, and r²SCAN+rVV10, optB88-vdW and RPBE are single points on those structures. optB88-vdW is close kin to rev-vdW-DF2, so their agreement shows little, and RPBE has no dispersion, so it binds large fragments too weakly. A star marks what is adsorbed. Each fragment is alone in its cell on a clean face, where a film that grows is crowded and rough. Energies are electronic, with no zero-point energy unless they say so. The slab is Ni64, with its lowest 32 atoms held, in a cell of 0.85 nm² by 22.5 Å, with a dipole correction. Its k-mesh is 2×2 shifted for structures and 3×3 shifted for energies, which are extrapolated from a Gaussian smearing of 0.2 eV. Each energy had a search for lower electronic states. rev-vdW-DF2's also tested for a magnet, and the other methods have spin only where it found one. Wavenumbers are with the slab held still, so by the reduced mass the stretch of a bond to one of its atoms is too low, by up to about half where that atom is much the lighter. Reactants and products are each at their lowest found, and apart, from runs that aren't among those timed here. Atoms count as bonded within 1.22 times the sum of their covalent radii plus 0.1 Å, and hollows of different stacking aren't told apart.", "search": "The learned potential PET-MAD began 18 scans and 40 guesses with the bonds half made, and refined the lowest, which it also tried at 24 other places. Another learned potential climbed from 32 copies of the lowest tops. DFT tried 4 of the lowest paths, and a lower one may exist. Moves between sites and conformers are taken to be faster than the step. One calculator jumped between all these structures, which is the likely cause of any warning on its trajectory's energy.", "known_errors": ["Against 15 barriers of small molecules on Ru, Rh, Ir and NiAl, derived from measurements (three are those of functionals that match molecular beams, one of them RPBE), the mean absolute error was 0.41 eV (46% of the mean size) in rev-vdW-DF2, 0.50 (55%) in r²SCAN+rVV10, 0.35 (39%) in optB88-vdW and 0.16 (18%) in RPBE. On average rev-vdW-DF2 put the 7 from the gas 0.56 eV (77%) too low, the 5 splittings on the surface 0.29 eV (31%) too low and the 3 recombinations 0.28 eV (22%) too high. In rev-vdW-DF2, 29 differences between them of over 0.2 eV (0.87 on average) were 58% off, and 86% had the right sign. So rev-vdW-DF2 missed our pass mark (0.2 eV and 25%, with differences under 50% off and 85% right in sign). RPBE met it. Trends between faces are barely tested. No measured case had a halogen, a precursor or a large ligand, or was on Mo or a silicide.", "A random 162 steps were searched again on PET-MAD alone, about three times as hard and from another seed. In rev-vdW-DF2 its top was over 0.1 eV lower (about 14% of a typical barrier) in 24, and that much higher in 11. Only 10 of the lower ones were converged saddles that lead to the products, and those were at most 0.5 eV lower.", "As a test of the program alone, VASP made r²SCAN+rVV10 single points on the same structures for 1099 steps of smaller fragments without spin. Its barriers differed from our DFT code's by a mean 0.004 eV (0.6% of their mean size), and by at most 0.03."], "outcome": "The top is a saddle that was converged on DFT's forces, with a negative curvature along its mode. DFT relaxations from its two sides gave the structures before and after it. Those could stop at 0.05 eV/Å, so either may be a shelf and no true minimum.", "top_above_the_reactants_eV": {"rev-vdW-DF2": 0.95, "r²SCAN+rVV10": 0.91, "optB88-vdW": 0.98, "RPBE": 1.1, "range": "0.19 eV, 19% of their mean size (0.07 eV without RPBE)"}, "reaction_energy_eV": {"rev-vdW-DF2": -0.52, "r²SCAN+rVV10": -0.6, "optB88-vdW": -0.49, "RPBE": -0.38, "range": "0.22 eV, 44% of their mean size (0.11 eV without RPBE)", "signs": "agree"}, "rates": {"about": "By transition-state theory, at kT/h over the highest in free energy of the top and the two sides, with no tunnelling, diffusion or count of equivalent paths. Where two fragments meet, a constant is per site, and is to be multiplied by both coverages. The adsorbate's atoms vibrate harmonically on a rigid slab, with imaginary modes and those under 50 cm⁻¹ raised to that, which understates the entropy of what is loosely bound.", "°C": [200, 300, 400], "forward": {"rev-vdW-DF2_zero_point_change_to_the_top_eV": -0.04, "rev-vdW-DF2_prefactor_over_the_top_at_300_°C_per_s": "3.4e+12", "log10_rate_constant_per_s": {"rev-vdW-DF2": [2.9, 4.6, 5.8], "r²SCAN+rVV10": [3.3, 4.9, 6.1], "optB88-vdW": [2.5, 4.3, 5.5], "RPBE": [1.3, 3.3, 4.7], "range": [2.0, 1.6, 1.4], "range_without_RPBE": [0.8, 0.6, 0.6]}}, "backward": {"rev-vdW-DF2_zero_point_change_to_the_top_eV": -0.02, "rev-vdW-DF2_prefactor_over_the_top_at_300_°C_per_s": "1.5e+13", "log10_rate_constant_per_s": {"rev-vdW-DF2": [-2.2, 0.5, 2.4], "r²SCAN+rVV10": [-2.6, 0.2, 2.1], "optB88-vdW": [-2.3, 0.4, 2.4], "RPBE": [-2.3, 0.4, 2.4], "range": [0.4, 0.3, 0.3], "range_without_RPBE": [0.4, 0.3, 0.3]}}}, "in_rev-vdW-DF2": {"apart": {"HCO*": "C to 2 Ni; O to 1 Ni", "CH*": "C to 3 Ni", "O*": "O to 3 Ni"}, "along_the_path": {"before": {"eV_against_the_top_on_the_structures_mesh": -0.93, "parting_C1–O3_Å": 1.28, "bonded": "C to 2 Ni; O to 1 Ni"}, "top": {"eV_against_the_top_on_the_structures_mesh": 0.0, "parting_C1–O3_Å": 1.78, "bonded": "C to 3 Ni; O to 2 Ni"}, "after": {"eV_against_the_top_on_the_structures_mesh": -1.25, "parting_C1–O3_Å": 2.83, "bonded": "C to 3 Ni; O to 3 Ni"}}, "at_the_top": {"bonds_to_the_slab_Å": {"C1–Ni(s)": [1.82, 1.89, 2.04], "O3–Ni(s)": [1.85, 1.89]}, "own_bonds_Å": {"C1–H2": 1.1}, "bader_charge_e": -0.92, "bader_charges_e": {"C1": -0.25, "H2": 0.11, "O3": -0.78}, "work_function_eV": {"clean": 5.33, "with_it": 5.22}, "d_band_centre_of_the_bonded_atoms_when_clean_eV": -1.46, "moment_of_the_cell_μB": {"clean": 41.45, "with_it": 40.07}, "largest_move_of_a_slab_atom_Å": 0.15, "wavenumbers_cm-1": "532i 154 368 431 473 573 687 943 3025", "structure_Å": "C1 0.00 0.00 1.26; H2 0.18 0.08 2.34; O3 -1.78 -0.02 1.35; Ni(s) 0.30 -1.32 0.05; Ni(s) -0.97 1.02 0.01; Ni(s) 1.46 0.84 0.12; Ni(s) -2.18 -1.31 0.09"}}, "run_times": ["a search for a fragment's poses with the learned potential PET-MAD (67 atoms): 330 s on 16 vCPUs (Intel Xeon).", "a search for a step's saddles with the learned potential PET-MAD (67 atoms): 673 s on 16 vCPUs (AMD EPYC).", "rev-vdW-DF2 search for a saddle and its ends in our DFT code, with the learned potential PET-MAD choosing the steps, 2 runs (67 atoms): 1,583 to 1,692 s each on 16 vCPUs (Intel Xeon).", "rev-vdW-DF2 relaxation of a slab in our DFT code (64 atoms): 78 s on 16 vCPUs (AMD EPYC).", "rev-vdW-DF2 single point on a slab in our DFT code, with a search for lower electronic states, 3 runs (64 to 67 atoms): 145 to 168 s each on 16 vCPUs (AMD EPYC, Intel Xeon).", "r²SCAN+rVV10 single point on a slab in our DFT code, with a search for lower electronic states, 2 runs (64 to 67 atoms): 379 to 550 s each on 16 vCPUs (AMD EPYC, Intel Xeon).", "optB88-vdW single point on a slab in our DFT code, with a search for lower electronic states, 2 runs (64 to 67 atoms): 158 to 262 s each on 16 vCPUs (AMD EPYC).", "RPBE single point on a slab in our DFT code, with a search for lower electronic states, 2 runs (64 to 67 atoms): 131 to 316 s each on 16 vCPUs (AMD EPYC, Intel Xeon).", "searches for saddles and their ends with a learned potential, and not DFT (67 atoms): 7 s on one shared H100.", "rev-vdW-DF2 force constants of an adsorbate by finite differences in our DFT code (67 atoms): 276 s on 16 vCPUs (AMD EPYC)."]}